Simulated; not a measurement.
{"formula": "Ni8Si2As", "space_group": "C2/m", "property": "electric field gradients and quadrupole couplings", "method": {"name": "r²SCAN", "program": "our DFT code", "known_error": "In our tests on 74 crystals, 83 quadrupole couplings of various elements lay typically 10% from the measured ones, and within 25% four times in five, though small ones can be far off."}, "notes": ["The gradients are for atoms at rest. Vzz is the tensor's principal value of largest size. A coupling is the size of eQVzz/h, for the isotope's tabulated quadrupole moment Q (Stone, IAEA, INDC(NDS)-0833, 2021). A site's number counts its element's sites in the structure's order.", "The gradient at Ni1, Ni2, Ni3 and Ni4 is less sure than the known error says. In our repeats of gradients over 0.3 × 10²¹ V/m² that passed our other checks, our DFT code's and VASP's sizes differed by over a quarter at 17 of 48 sites of Ni and 12 of 44 of Ir, against 4% of all others."], "caution": "Some of these results are doubtful; see the notes after them.", "values": {"sites": {"Ni1": {"Vzz_1e21_V_per_m2": 1.3, "asymmetry": 0.95, "isotope": "61Ni", "quadrupole_coupling_size_MHz": 5.08, "highest_NQR_line_MHz": 2.9}, "Ni2": {"Vzz_1e21_V_per_m2": 1.45, "asymmetry": 0.78, "isotope": "61Ni", "quadrupole_coupling_size_MHz": 5.66, "highest_NQR_line_MHz": 3.11}, "Ni3": {"Vzz_1e21_V_per_m2": -1.64, "asymmetry": 0.37, "isotope": "61Ni", "quadrupole_coupling_size_MHz": 6.41, "highest_NQR_line_MHz": 3.28}, "Ni4": {"Vzz_1e21_V_per_m2": -2.94, "asymmetry": 0.99, "isotope": "61Ni", "quadrupole_coupling_size_MHz": 11.5, "highest_NQR_line_MHz": 6.63}, "Si": {"Vzz_1e21_V_per_m2": 1.36, "asymmetry": 0.03}, "As": {"Vzz_1e21_V_per_m2": -5.5, "asymmetry": 0.56, "Vzz_axis": "at 40° to its shortest bond (to Ni)", "isotope": "75As", "quadrupole_coupling_size_MHz": 41.4, "highest_NQR_line_MHz": 21.7}}}, "structure": {"cell": {"a": 12.877, "b": 3.696, "c": 5.508, "beta": 111.2}, "sites": [["Ni", "4i", 0.0964, 0, 0.4566], ["Ni", "4i", 0.1704, 0, 0.9384], ["Ni", "4i", 0.3101, 0, 0.724], ["Ni", "4i", 0.4736, 0, 0.241], ["Si", "4i", 0.3139, 0, 0.3194], ["As", "2a", 0, 0, 0]], "relaxed_in": "r²SCAN", "starting_structure": "a calculated one from the Alexandria database"}, "ground_state": {"method": "r²SCAN", "program": "our DFT code", "energy_above_hull_meV_per_atom": 49, "magnetic_order": "none"}, "notes_on_the_results": {"notes": ["By Löwdin's projections, As's p orbital along the axis of Vzz holds 1.31 electrons, and the two across it 1.28 each on average. These counts move charge from anions to cations, so they compare only between sites with like neighbours, and to about 0.03 electron. In our tests an imbalance of under 0.2 electron followed the gradient poorly.", "At Ni1, Ni2, Ni3, Ni4 and Si, a coarser mesh of k-points may change the gradient by up to a quarter, or by 0.04 × 10²¹ V/m² where it is small.", "Where the asymmetry is near 1, Vzz's sign and axis say little."]}, "run_times": {"this_property": ["Our DFT code, r²SCAN single point with electric field gradients, 2 runs (11 atoms): 21 s (800 k-points) and 37 s (1,536 k-points) on 16 vCPUs (AMD EPYC).", "Our DFT code, r²SCAN single point (11 atoms, 800 k-points): 35 s on 16 vCPUs (AMD EPYC).", "Together these used 25 vCPU-minutes."]}}